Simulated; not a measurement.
{"material": "amorphous Ag₁₂Te₈₈", "family": "selector and phase-change alloys", "design": {"base": "Te", "second": "Ag", "second_percent": 12, "third": null, "third_percent": 0, "fourth": null, "fourth_percent": 0}, "nominal_atomic_percent": {"Ag": 12.0, "Te": 88.0}, "method": "One cell of this glass, which learned potentials quenched from the melt and DFT then relaxed. One cell's values scatter about the glass's. The melts were cooled under a load, which was chosen to bring six trial glasses near their measured densities. So fast a quench leaves more disorder than a real glass has, and the composition may really crystallise or unmix. VASP then calculated the cells in r²SCAN+rVV10 at one k-point, without spin. A cell counts as relaxed if no force is over 0.15 eV/Å. A learned potential proposes how the ions follow a strain or a field, and directions in which it slides are pinned. That can leave one cell's modulus a fifth too high. The moduli are Voigt's averages, an upper bound. Neighbours are counted within 0.4 Å of the sum of their covalent radii but not across four-membered rings, and their means are over the atoms. The mean bond length averages each kind of bond's median. The formation energy is from the elements' crystals and molecules, whose runs had their own cutoff and k-meshes, with no correction. The electrons' responses are plain r²SCAN's. The spectrum is of independent electrons on a finer mesh, with the empty bands raised by HSE06's shift. Tauc's line is fitted where α is 100,000 to 400,000 per cm. The index is at 1550 nm, from that spectrum alone. The index leaves out the defects' absorption, below the Tauc gap or under 0.25 eV in r²SCAN. A nearly gapless cell's index can be a fifth from the others'.", "check_against_measurements": {"summary": "Against measurements on chalcogenide films and glasses, this method's mean error, and its root-mean-square error in a change, were: density 3% low and 4% (32 cases, and 1 with no value); Young's modulus 14% low and 20% (32 cases); index 7% high and 11% (18 cases); dielectric constant κ 4% high and 24% (8 cases, and 2 with no value); Tauc gap 22% low and 29% (27 cases). Over amorphous materials of all sorts, they were 1% high and 2% for 50 bond lengths, and 1% high and 13% for 53 coordination numbers. Between like materials the Tauc gap did no better than predicting no change. There were too few cases to judge dielectric constant κ. No formation energy or thermal conductivity was compared.", "properties": {"density": {"bar": "met", "least_change_taken_as_resolved": "10%"}, "Young's modulus": {"bar": "missed, with an error in a change of 20%, against a bar of 13% and 44% for predicting no change", "least_change_taken_as_resolved": "22%"}, "refractive index": {"bar": "missed, with an error in a change of 11%, against a bar of 3.5% and 22% for predicting no change", "least_change_taken_as_resolved": "13%"}, "mean bond length": {"bar": "missed, with an error in a change of 2.7% among films, against a bar of 2% and 22% for predicting no change", "least_change_taken_as_resolved": "4%"}, "mean coordination number": {"bar": "missed, with an error in a change of 13% (15% among films), against a bar of 10% and 69% for predicting no change", "least_change_taken_as_resolved": "17%"}}, "failed": {"Tauc gap, between like materials": "an error in a change of 29%, against a bar of 9% and 24% for predicting no change"}}, "atoms_in_the_cell": {"Ag": 12, "Te": 88}, "density_g_per_cm3": 6.242, "youngs_modulus_gpa": 25.303, "mean_coordination": 3.02, "mean_bond_length_angstrom": 2.875, "formation_energy_ev_per_atom": 0.097, "bulk_modulus_gpa": 22.44, "shear_modulus_gpa": 9.642, "failures": [], "structure_from_the_learned_potential": {"cubic_cell_side_angstrom": 14.758, "positions_angstrom": {"Ag": [[7.494, 2.04, 7.091], [9.596, 4.604, 3.288], [1.387, 10.71, 3.559], [6.659, 11.278, 4.374], [7.01, 10.573, 13.225], [5.218, 7.518, 8.861], [12.351, 6.312, 11.264], [12.848, 8.092, 13.52], [1.891, 13.637, 0.832], [5.636, 6.71, 2.681], [0.063, 14.018, 10.328], [12.262, 2.612, 8.433]], "Te": [[7.956, 7.681, 8.443], [12.369, 14.141, 0.781], [6.121, 1.616, 9.607], [4.525, 3.347, 12.886], [8.665, 0.435, 9.402], [10.738, 0.45, 4.46], [3.495, 3.376, 6.001], [13.839, 4.327, 10.032], [1.72, 8.875, 8.503], [5.226, 0.743, 13.627], [10.456, 10.387, 6.196], [12.699, 6.502, 1.026], [11.983, 7.587, 8.514], [1.19, 1.363, 8.317], [3.45, 5.133, 8.933], [10.728, 12.628, 11.773], [1.142, 9.791, 0.823], [6.881, 4.481, 3.866], [9.705, 10.898, 13.904], [7.506, 7.986, 5.696], [14.351, 3.208, 6.488], [6.918, 12.409, 6.964], [7.638, 0.889, 2.895], [4.277, 12.567, 10.735], [3.585, 13.885, 3.009], [11.263, 8.995, 11.424], [12.872, 8.761, 2.692], [6.937, 5.185, 0.267], [8.023, 0.824, 13.365], [11.509, 2.636, 2.915], [9.027, 12.987, 0.927], [9.852, 3.553, 10.248], [3.471, 5.003, 1.828], [4.426, 6.393, 11.265], [0.201, 2.2, 2.083], [7.948, 13.062, 11.11], [13.946, 11.951, 12.422], [0.139, 0.625, 4.4], [12.264, 3.181, 14.038], [13.465, 7.412, 6.11], [3.622, 0.698, 6.88], [0.227, 7.256, 11.907], [4.162, 9.056, 6.777], [12.745, 4.658, 4.595], [13.447, 9.804, 9.608], [5.997, 13.191, 1.637], [6.734, 9.186, 2.437], [14.541, 13.078, 2.763], [5.778, 9.991, 10.772], [8.157, 10.432, 9.233], [5.053, 10.694, 0.49], [5.213, 2.569, 2.637], [3.299, 7.379, 14.697], [1.295, 5.425, 13.643], [12.691, 13.999, 7.12], [2.575, 1.645, 0.699], [2.777, 2.484, 10.556], [3.745, 11.631, 4.672], [0.942, 6.362, 7.634], [14.572, 14.312, 13.827], [2.361, 14.627, 11.669], [3.634, 12.269, 7.959], [0.949, 4.968, 3.113], [10.127, 2.537, 6.542], [9.991, 6.728, 5.117], [6.017, 4.376, 6.574], [10.226, 5.051, 12.631], [2.515, 11.526, 13.813], [14.729, 10.476, 6.273], [12.246, 0.064, 9.773], [11.257, 0.594, 13.046], [1.336, 7.811, 3.871], [3.78, 6.993, 4.966], [13.211, 10.516, 0.216], [3.109, 8.818, 12.1], [9.926, 5.246, 7.604], [6.951, 3.793, 11.158], [8.646, 7.378, 11.784], [6.476, 7.516, 13.596], [9.817, 6.155, 0.909], [9.481, 11.685, 3.439], [12.621, 11.519, 4.667], [0.615, 12.947, 7.564], [6.336, 0.061, 5.564], [9.791, 12.933, 7.119], [8.771, 2.432, 0.735], [9.557, 9.001, 2.202], [14.491, 3.01, 12.333]]}}, "structure_relaxed_by_dft": {"cubic_cell_side_angstrom": 14.936, "positions_angstrom": {"Ag": [[7.403, 2.383, 7.144], [9.821, 4.751, 3.287], [1.592, 10.823, 3.402], [6.775, 11.577, 4.167], [7.296, 10.787, 13.385], [5.095, 7.835, 8.983], [12.23, 6.592, 11.234], [13.302, 8.235, 13.549], [2.016, 14.002, 0.858], [5.829, 6.684, 2.651], [0.029, 14.356, 10.417], [12.187, 2.661, 8.487]], "Te": [[7.893, 7.752, 8.559], [12.469, 14.332, 0.652], [6.132, 1.755, 9.726], [4.428, 3.057, 13.359], [8.546, 0.483, 9.294], [10.724, 0.368, 4.568], [3.391, 3.189, 5.83], [13.601, 4.47, 10.182], [2.046, 8.934, 8.495], [5.486, 0.531, 13.87], [10.343, 10.551, 6.482], [12.863, 6.752, 0.916], [12.258, 7.707, 8.461], [1.169, 1.431, 8.521], [3.575, 5.049, 9.1], [10.996, 12.919, 11.865], [1.464, 10.026, 0.631], [7.006, 4.476, 3.994], [9.943, 11.127, 14.145], [7.361, 7.81, 5.83], [14.443, 2.943, 6.655], [6.928, 12.723, 6.719], [7.696, 0.896, 2.893], [4.469, 12.811, 11.075], [3.764, 14.128, 2.921], [11.732, 9.272, 11.532], [13.008, 8.953, 2.653], [7.03, 5.291, 0.29], [8.238, 0.703, 13.503], [11.447, 2.438, 2.831], [9.373, 13.117, 1.074], [9.852, 3.574, 10.478], [3.359, 5.086, 2.289], [4.716, 6.374, 11.33], [0.198, 1.963, 2.442], [8.263, 13.251, 11.129], [14.267, 12.242, 12.546], [14.826, 0.543, 4.906], [12.422, 3.369, 14.262], [13.913, 7.489, 6.036], [3.557, 0.675, 6.962], [0.541, 7.129, 12.06], [4.334, 9.161, 6.645], [12.645, 4.442, 4.532], [13.615, 10.006, 9.482], [6.292, 13.304, 1.684], [6.878, 9.233, 2.542], [14.847, 13.071, 3.093], [6.029, 10.27, 10.97], [8.191, 10.545, 9.053], [5.274, 10.748, 0.438], [5.446, 2.66, 2.567], [3.248, 6.968, 0.156], [1.347, 5.093, 13.865], [12.846, 13.898, 7.311], [2.446, 2.112, 0.518], [2.726, 2.529, 10.855], [3.878, 11.852, 4.517], [1.085, 6.454, 7.633], [14.881, 14.554, 14.074], [2.313, 14.803, 11.843], [3.521, 11.974, 8.596], [0.349, 4.639, 3.228], [10.113, 2.672, 6.551], [10.013, 6.894, 5.224], [5.652, 4.558, 6.629], [10.101, 5.346, 12.735], [2.878, 11.928, 14.019], [0.095, 10.514, 6.561], [12.351, 0.091, 9.859], [11.491, 0.787, 13.316], [1.032, 8.08, 3.633], [3.557, 7.106, 4.636], [13.704, 10.701, 0.05], [2.982, 8.515, 12.278], [10.085, 5.369, 7.673], [7.151, 3.826, 11.369], [8.734, 7.76, 12.137], [6.4, 7.56, 13.817], [9.96, 6.287, 0.922], [9.688, 11.675, 3.672], [12.985, 11.723, 4.817], [0.732, 12.983, 7.889], [6.312, 0.292, 5.6], [9.775, 13.207, 7.096], [8.869, 2.414, 0.701], [9.72, 9.097, 2.325], [14.49, 3.069, 12.391]]}}, "run_times": ["melt and quench on the learned potential PET-MAD-S 1.6 (with VASP's single points, to correct its pressure), 6 runs (100 atoms): 3,008 to 6,218 s each on 4 vCPUs (AMD EPYC, Intel Xeon).", "r²SCAN+rVV10 relaxation in VASP, 6 runs (100 atoms): 990 to 3,368 s each on 16 vCPUs (AMD EPYC, Intel Xeon).", "a step, with no result, 4 runs: 112 to 160 s each on 16 vCPUs (AMD EPYC, Intel Xeon).", "r²SCAN+rVV10 elastic constants in VASP, 5 runs (100 atoms): 1,207 to 3,650 s each on 16 vCPUs (AMD EPYC, Intel Xeon).", "HSE06 levels in VASP, 4 runs (100 atoms): 255 to 461 s each on 16 vCPUs (AMD EPYC, Intel Xeon).", "r²SCAN optical spectrum in VASP, 4 runs (100 atoms): 806 to 1,224 s each on 16 vCPUs (AMD EPYC).", "r²SCAN+rVV10 elastic constants in VASP, with no result: 443 s on 16 vCPUs (AMD EPYC)."]}